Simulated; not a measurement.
{"fragment": "MoOCl2", "formula": "MoOCl2", "face": "β-Mo₂N(001)", "about": "Part of a network of reactions for the thermal atomic layer deposition of Mo2N on itself. The slab was cut from the crystal at rev-vdW-DF2's lattice (a = 4.244, c = 7.987 Å), and is 10.3 Å thick, with its lowest 67% of atoms held and Mo and N outermost. In rev-vdW-DF2 it had the lowest surface energy of 12 endings with the film's own formula, of 8 low-index faces that aren't polar, each in its smallest cell. In rev-vdW-DF2's tests of this slab with Cl, CO and an adatom, a finer k-mesh than the energies' moved an energy of adsorption by up to 0.03 eV (1.3%), a wider cell (where the site was the same) by 0.01 eV (0.4%), and more held layers by 0.01 eV (0.6%), where the percentages are of those energies' mean size. In rev-vdW-DF2 3.5% of the bulk crystal's phonon modes are imaginary, down to 125i cm⁻¹, so it may distort, though this slab didn't. By that functional's static energies this ending would take up more N wherever the film is stable, so a lone fragment here binds to a face that would probably be partly covered. Vibrations are taken on a rigid slab, so by the reduced mass the stretch of a bond to one of its N, other than H's, can be a quarter or more too low. The film is taken to be this form of the crystal, though it may grow in another, or be amorphous.", "method": "Plane-wave PAW DFT. rev-vdW-DF2 made the structures and vibrations, from starts that learned potentials proposed, and r²SCAN+rVV10, optB88-vdW and RPBE are single points on those structures. optB88-vdW is close kin to rev-vdW-DF2, so their agreement shows little, and RPBE has no dispersion, so it binds large fragments too weakly. A star marks what is adsorbed. Each fragment is alone in its cell on a clean face, where a film that grows is crowded and rough. Energies are electronic, with no zero-point energy unless they say so. The slab is Mo72N36, with its lowest 72 atoms held, in a cell of 1.08 nm² by 27.5 Å, with a dipole correction. Its k-mesh is 2×2 shifted for structures and 3×3 shifted for energies, which are extrapolated from a Gaussian smearing of 0.2 eV. Each energy had a search for lower electronic states. rev-vdW-DF2's also tested for a magnet, and the other methods have spin only where it found one. Free molecules and solids were relaxed in rev-vdW-DF2 too, in cells and meshes of their own, and each method has one cutoff for them and the slab. Atoms count as bonded within 1.22 times the sum of their covalent radii plus 0.1 Å, and hollows of different stacking aren't told apart. Wavenumbers are with the slab held still, so by the reduced mass the stretch of a bond to one of its atoms is too low, by up to about half where that atom is much the lighter.", "search": "The learned potential PET-MAD relaxed 112 starts, which were made by docking it at random sites. It then tried 64 changes to the lowest. Another learned potential relaxed 144 more starts. DFT relaxed 4 of the proposed structures.", "known_errors": ["Against 9 binding energies of H, O and small molecules on Ru, Rh and Ir, derived from measurements, the mean absolute error was 0.33 eV (29% of the mean size) in rev-vdW-DF2, 0.49 (43%) in r²SCAN+rVV10, 0.33 (29%) in optB88-vdW and 0.29 (25%) in RPBE. In rev-vdW-DF2, all of them were too strong. RPBE's error is mostly that of NH₃ and two alkanes, which it binds too weakly or not at all. In rev-vdW-DF2, 7 differences between them of over 0.2 eV (0.61 on average) were 25% off, and 100% had the right sign. So rev-vdW-DF2 missed our pass mark (0.2 eV and 25%, with differences under 50% off and 85% right in sign). Trends between faces are barely tested. No measured case had a halogen, a precursor or a large ligand, or was on Mo or a compound.", "In all 26 whole reactions that were checked against tabulated enthalpies (of metal halides, carbonyls and RuO₄), all four methods put the way from the gaseous precursor to the film too far uphill, by a mean 1.6 to 1.9 eV a molecule (47% to 57% of the mean size). Their spread doesn't show this error, and how it's shared among the steps is unknown.", "A random 75 early fragments were searched again, about three times as hard and from another seed. In rev-vdW-DF2 that found a state over 0.1 eV lower (3% of a mean formation energy) in 6 of them, by at most 0.8 eV. The larger ones among them had had about 50 to 65 starts on PET-MAD, where later ones have 112."], "first_starts_that_became_something_else_on_PET-MAD": {"MoOCl* + Cl*": 17}, "adsorption_energy_eV": {"reaction": "MoOCl2(g) → MoOCl2*", "unpaired_electrons_in_the_gas": 2, "rev-vdW-DF2": -5.01, "r²SCAN+rVV10": -5.2, "optB88-vdW": -5.0, "RPBE": -3.25, "range": "1.95 eV, 42% of their mean size (0.20 eV without RPBE)", "signs": "agree"}, "formation_energy_eV": {"reaction": "Mo(solid) + 2 HCl(g) + H2O(g) → MoOCl2* + 2 H2(g)", "rev-vdW-DF2": -3.93, "r²SCAN+rVV10": -4.24, "optB88-vdW": -4.22, "RPBE": -2.68, "range": "1.56 eV, 41% of their mean size (0.31 eV without RPBE)", "signs": "agree"}, "desorption": {"about": "Whole, by detailed balance with an ideal gas, assuming that every collision sticks with no barrier, on 15 sites a nm². It may react sooner. The adsorbate's atoms vibrate harmonically on a rigid slab, with imaginary modes and those under 50 cm⁻¹ raised to that, which understates the entropy of what is loosely bound.", "°C": [200, 300, 400], "rev-vdW-DF2_zero_point_change_on_adsorbing_eV": 0.04, "free_energy_of_adsorption_at_10_Pa_eV": {"rev-vdW-DF2": [-3.49, -3.19, -2.88], "r²SCAN+rVV10": [-3.68, -3.38, -3.08], "optB88-vdW": [-3.48, -3.17, -2.87], "RPBE": [-1.73, -1.43, -1.13]}, "log10_rate_constant_per_s": {"rev-vdW-DF2": [-33.4, -24.3, -17.9], "r²SCAN+rVV10": [-35.4, -26.0, -19.3], "optB88-vdW": [-33.2, -24.1, -17.8], "RPBE": [-14.7, -8.8, -4.7], "range": [20.7, 17.2, 14.6], "range_without_RPBE": [2.2, 1.9, 1.5]}}, "in_rev-vdW-DF2": {"bonded": "Mo to 4 Mo; Cl to 1 Mo (×2); O to 1 Mo", "bonds_to_the_slab_Å": {"Mo1–Mo(s)": [2.53, 2.72, 2.84, 2.94], "Cl2–Mo(s)": [2.5], "Cl3–Mo(s)": [2.44], "O4–Mo(s)": [2.01]}, "own_bonds_Å": {"Mo1–Cl2": 2.44, "Mo1–Cl3": 2.69, "Mo1–O4": 1.82}, "bader_charge_e": -1.11, "bader_charges_e": {"Mo1": 1.0, "Cl2": -0.59, "Cl3": -0.57, "O4": -0.95}, "work_function_eV": {"clean": 4.15, "with_it": 4.62}, "d_band_centre_of_the_bonded_atoms_when_clean_eV": -0.3, "largest_move_of_a_slab_atom_Å": 0.2, "wavenumbers_cm-1": "86 95 105 121 139 184 196 242 245 299 419 708", "poses_and_their_eV_above_it_on_the_structures_mesh": [["Mo to 4 Mo; Cl to 1 Mo (×2); O to 1 Mo", 0.0], ["Mo to 4 Mo; Cl to 1 Mo; O to 1 Mo", 0.17], ["Mo to 4 Mo; Cl to 1 Mo (×2); O to 1 Mo", 0.22]], "structure_Å": "Mo1 0.00 0.00 1.60; Cl2 1.63 -1.69 2.27; Cl3 -1.78 -1.94 2.19; O4 -1.33 1.23 1.81; Mo(s) -1.57 -1.68 -0.22; Mo(s) 1.32 1.20 -0.19; Mo(s) -1.59 1.28 -0.19; Mo(s) 1.37 -1.68 -0.22"}, "doubts": ["Some of these results are doubtful; see the notes after them."], "notes_on_the_results": {"doubts": ["In DFT 1 of its 4 starts didn't stay whole, and the lowest of those became MoOCl* + Cl*, so this minimum may be a high and short-lived one, whose energy is no guide to how strongly the face binds it."]}, "run_times": ["a search for a fragment's poses with the learned potential PET-MAD (112 atoms): 1,337 s on 16 vCPUs (Intel Xeon).", "relaxations with a learned potential, and not DFT (112 atoms): 23 s on one shared H100.", "rev-vdW-DF2 relaxation of a slab, 5 runs (108 to 112 atoms): 56 to 519 s each on 16 vCPUs (AMD EPYC, Intel Xeon).", "rev-vdW-DF2 single point on a slab, with a search for lower electronic states, 3 runs (108 to 112 atoms): 31 to 1,487 s each on 16 vCPUs (AMD EPYC, Intel Xeon).", "r²SCAN+rVV10 single point on a slab, with a search for lower electronic states, 2 runs (108 to 112 atoms): 227 to 293 s each on 16 vCPUs (AMD EPYC, Intel Xeon).", "optB88-vdW single point on a slab, with a search for lower electronic states, 2 runs (108 to 112 atoms): 95 to 202 s each on 16 vCPUs (Intel Xeon).", "RPBE single point on a slab, with a search for lower electronic states, 2 runs (108 to 112 atoms): 122 to 218 s each on 16 vCPUs (Intel Xeon).", "rev-vdW-DF2 force constants of an adsorbate by finite differences in the DFT code (112 atoms): 586 s on 16 vCPUs (Intel Xeon)."]}